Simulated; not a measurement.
{"formula": "TaRh6Pt5", "space_group": "Cmmm", "property": "orbital make-up of the electronic states", "method": {"name": "r²SCAN, with Löwdin's projections of the states", "program": "our DFT code", "known_error": "In our tests on 61 crystals, our DFT code and VASP agreed within 0.05 eV on a centre and 1 point on a share nine times in ten, but another choice of orbitals often changes a share by 10 to 60% of itself, and typically moves a centre by 0.1 eV, or by 0.3 for an early metal's d and 0.7 for a metal's p."}, "notes": ["Our DFT code projects the states on free atoms' orbitals, made orthogonal by Löwdin's method, and our own script averages over energy, so counts and shares are approximate.", "A shell's centre is the mean energy of the middle 80% of its filled states, over all its element's atoms, and its marks are the means around their 10% and 90% points. Its count includes its share of the bonds, so a formally empty shell has one too.", "Energies are from the Fermi level, and states are counted down to −12 eV, or −17 for Ta 5d. A shell may have gaps between its marks, so its centre is a mean and needn't be a level. Weight in a distant band can pull a mark far out, and the centre too.", "Densities of states are of both spins, and are converged to about 5%, except beside narrow peaks and in dips. Those at the Fermi level are averaged over about 0.1 eV, so beside a steep edge they take in its tail.", "The rest of the states lies in shells that aren't named, such as most elements' outer s, or in no orbital, as between the atoms. Most metals' empty p shells aren't projected on, so their neighbours' counts and shares take in part of that weight.", "These states are calculated without spin–orbit coupling, which would split Pt 5d and Ta 5d."], "structure": {"cell": {"a": 3.892, "b": 11.652, "c": 7.737}, "sites": [["Ta", "2a", 0, 0, 0], ["Rh", "4l", 0, 0.5, 0.2443], ["Rh", "8n", 0, 0.1661, 0.2459], ["Pt", "2d", 0, 0, 0.5], ["Pt", "4i", 0, 0.3378, 0], ["Pt", "4j", 0, 0.3364, 0.5]], "relaxed_in": "r²SCAN", "starting_structure": "a calculated one from the Alexandria database"}, "values": {"filled_shells": {"Ta 5d": {"electrons_per_atom": 3.7, "centre_eV": -3.56, "lower_mark_eV": -6.2, "upper_mark_eV": -1.0}, "Rh 4d": {"electrons_per_atom": 8.2, "centre_eV": -2.81, "lower_mark_eV": -5.7, "upper_mark_eV": -0.6}, "Pt 5d": {"electrons_per_atom": 8.8, "centre_eV": -3.82, "lower_mark_eV": -6.0, "upper_mark_eV": -1.0}}, "states_at_the_fermi_level_per_eV_per_atom": 1.07, "mean_states_per_eV_per_atom_in_ranges_from_the_fermi_level": {"−1.5 to 0 eV": 1.21, "−0.3 to 0 eV": 1.12, "0 to 0.3 eV": 1.14, "0 to 1.5 eV": 0.68}, "shares_at_the_fermi_level_percent": {"Rh 4d": 60, "Pt 5d": 31, "Ta 5d": 2, "the rest": 7}, "states_at_the_fermi_level_per_eV_per_atom_of_its_element": {"Ta 5d": 0.32, "Rh 4d": 1.28, "Pt 5d": 0.81}}, "ground_state": {"method": "r²SCAN", "program": "our DFT code", "energy_above_hull_meV_per_atom": 26, "magnetic_order": "none"}, "notes_on_the_results": {"notes": ["Within 1.5 eV of the Fermi level the density of states, per eV and atom and averaged over about 0.1 eV, is highest (1.44) at −1.25 eV. Within 1.5 eV of the Fermi level it is lowest (0.32) at +1.25 eV."]}, "run_times": {"this_property": ["Our DFT code, r²SCAN single point with density of states (12 atoms, 500 k-points, 2,916-point k-mesh for the density of states): 73 s on 16 vCPUs (Intel Xeon)."]}}